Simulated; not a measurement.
{"formula": "Y3BiO6", "space_group": "Cmc2_1", "property": "band gap under pressure", "method": {"name": "r²SCAN, from cells of slightly less and more volume with the shape and atoms relaxed, at 0 K", "program": "dft", "known_error": "In our tests of r²SCAN on nine mostly stiff crystals without moments, the gap's dE/d ln V was on average 1.0 eV from the measured one and its dE/dP 7 meV per GPa, though a soft crystal's error per GPa can be many times that."}, "notes": ["The slopes leave out spin–orbit coupling, which can change them.", "The remaining notes are on the crystal's structure and ground state.", "With spin–orbit coupling a gap in r²SCAN is usually too narrow, so it needn't be nearer the real one than the gap without."], "caution": "Some of these results are doubtful; see the notes after them.", "values": {"gap_slope_with_pressure_meV_per_GPa": -29.8, "gap_slope_with_log_volume_eV": 3.78, "least_direct_gap_slope_with_log_volume_eV": 3.78, "hydrostatic_bulk_modulus_GPa": 127}, "structure": {"cell": {"a": 8.876, "b": 11.233, "c": 5.795}, "sites": [["Y", "4a", 0, 0.0999, 0], ["Y", "8b", 0.1956, 0.3942, 0.0501], ["Bi", "4a", 0, 0.3213, 0.5672], ["O", "4a", 0, 0.2788, 0.165], ["O", "4a", 0, 0.4783, 0.8132], ["O", "8b", 0.1629, 0.0196, 0.2705], ["O", "8b", 0.1678, 0.2321, 0.7713]], "relaxed_in": "r²SCAN", "starting_structure": "a calculated one from the Alexandria database"}, "ground_state": {"method": "r²SCAN", "program": "dft", "energy_above_hull_meV_per_atom": 96, "band_gap_eV": 2.14, "band_gap_with_spin_orbit_eV": 1.8, "magnetic_order": "none"}, "notes_on_the_results": {"notes": ["With 2% less and more volume (steps of 0.02 in ln V), and the shape and atoms relaxed, the pressure changes by +2.66 and −2.41 GPa, which is a bulk modulus of 127 GPa. Each 1% of volume changes a by 0.35%, b by 0.34% and c by 0.31%.", "The r²SCAN gap changes by −74 meV when squeezed and by +77 meV when stretched, so dE/d ln V is 3.78 eV and dE/dP is −29.8 meV per GPa.", "The gap stays direct, so the least direct gap has nearly the same slope.", "A small strain leads to a lower energy, so the structure may be unstable, and these results are for it with its symmetry kept.", "The remaining notes are on the crystal's structure and ground state.", "Without spin–orbit coupling, a wide gap in r²SCAN of an oxide of Bi is typically within about 10% of the measured edge of absorption."]}, "run_times": {"this_property": ["r²SCAN relaxation in a fixed cell, 6 runs (20 atoms, 160 k-points): from 18 s (4 steps) to 38 s (5 steps) on 16 vCPUs (AMD EPYC), summing to 2.8 min.", "r²SCAN single point with band energies, 3 runs (20 atoms, 36 k-points): from 9 s (bands at 39 k-points) to 13 s (bands at 52 k-points) on 16 vCPUs (AMD EPYC), summing to 33 s.", "Together these used 53 vCPU-minutes."]}}